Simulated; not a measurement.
{"formula": "La2Co2Si2C", "space_group": "C2/m", "property": "band gap", "method": {"name": "HSE06, without phonons or spin–orbit coupling", "program": "dft", "known_error": "In our tests HSE06 closed several narrow gaps, of up to 0.3 eV, and an optical one of 0.75 eV. A zero can also be false where the real crystal has a lower symmetry."}, "notes": ["The remaining notes are on the crystal's structure and ground state.", "r²SCAN puts the magnetic metals Cr, Fe and Co too low in energy beside many of their compounds, so one that has been made can seem unstable, most of all where that element is among its competing phases.", "r²SCAN can give a metal moments that are too large, or that the real one lacks, and can choose the wrong order."], "caution": "Some of these results are doubtful; see the notes after them.", "structure": {"cell": {"a": 10.983, "b": 3.981, "c": 7.098, "beta": 126.91}, "sites": [["La", "4i", 0.4406, 0, 0.6902], ["Co", "4i", 0.1847, 0, 0.0701], ["Si", "4i", 0.1921, 0, 0.7556], ["C", "2a", 0, 0, 0]], "relaxed_in": "r²SCAN", "starting_structure": "a calculated one from the Alexandria database"}, "values": {"band_gap_eV": 0.0, "sizes_of_the_largest_moments_within_atomic_spheres_μB": {"Co": 1.36}}, "ground_state": {"method": "r²SCAN", "program": "dft", "energy_above_hull_meV_per_atom": 9, "band_gap_eV": 0.0, "magnetic_order": "antiferromagnetic"}, "notes_on_the_results": {"notes": ["The moments change markedly in HSE06: one on Co is 1.36 μB, against 0.55 μB in r²SCAN.", "In a metal a hybrid usually overstates the moments of d electrons, so the larger moment needn't be the right one."]}, "run_times": {"this_property": ["HSE06 single point with band energies (14 atoms, 80 k-points, bands at 14 k-points, spin-polarised): 88 s on 32 vCPUs (AMD EPYC).", "HSE06 single point (14 atoms, 80 k-points, spin-polarised): 52 s on 32 vCPUs (AMD EPYC).", "Together these used 75 vCPU-minutes."]}}